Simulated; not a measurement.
{"subject": "Segregation of P in place of Cu to the (101)[010] symmetric tilt boundary of CuAl2 (θ phase)", "series": ["Guests in place of Cu at the (101)[010] symmetric tilt boundary of CuAl2 (θ phase), in which the guest changes", "P in place of Cu at the grain boundaries of CuAl2 (θ phase), in which the boundary changes"], "method": "Plane-wave PAW r²SCAN, at a cutoff of 450 eV, with no spin–orbit coupling, zero-point energy or entropy. The periodic cell has 168 sites and one guest for every 0.92 nm² of the boundary, 9.8 Å from its images. Its size is fixed, and its second boundary, whose atoms are held, is 13.3 Å away. The learned potential PET-MAD proposed forms at the boundary from 24 starts. r²SCAN relaxed 5 of those forms, mostly the likeliest to be lowest. The perfect crystal, in a cell of 96 sites, was searched likewise. Throughout, the perfect crystal included, the guest replaces one Cu atom. It may prefer another sort of site, which isn't compared here. A guest beside a vacancy wasn't tried, and a large one may lie lower there. Relaxations ran to 0.015 eV/Å, looser than the program's default, on 4 k-points with a Gaussian smearing of 0.25 eV. Each energy is a single point on 23 k-points, at a smearing of 0.15 eV, with a search for lower electronic states, extrapolated to no smearing. In those the program solves a few k-points and interpolates to the rest, which isn't its default, and the search's trials take a coarser mesh. The other cells' meshes are about as dense. The other methods are such single points on r²SCAN's lowest structures, scaled to their own volume of CuAl2: PBEsol (360 eV, lengths × 1.0011) and RPBE (360 eV, lengths × 1.0199). Neighbours are an element's atoms up to 1.25 times as far as its nearest. A Bader charge is left out where the program warned that the basins are ill-defined. A segregation energy is a form's energy less that of the guest's lowest form in the perfect crystal, so a negative one means that the boundary binds it. Whether the guest would dissolve or precipitate isn't tested.", "known_errors": "In our tests on 6 cases in conducting compounds, twice the area moved the lowest segregation energy by 0.03 eV on average (3% of the mean size, and at most 0.05 eV), and the change in the work of separation by 0.02 eV on average (2% of the mean size, and at most 0.03 eV). Harder searches on other potentials found a form over 0.05 eV lower, in the bulk or at the boundary, in 1 of 20 random cases, and on the faces in 1 of 20. The wider cells were of NiAl, RuAl and TiN, the searches were in those, ZrN and TaN, and neither had a silicide or an antisite.", "lab_check": "Too few measurements could be compared to pass or fail our segregation energies in conducting compounds. Against the only one, a loosely measured free energy in NiAl, r²SCAN bound the guest too strongly, by 438% of the measured size.", "clean_boundary": {"method": "r²SCAN", "crystal": "θ phase", "disorientation_deg": 77.37, "energy_J_m2": 0.232, "excess_volume_A": 0.16, "work_of_separation_J_m2": 2.21, "roomiest_hole_radius_A": 1.97, "roomiest_hole_radius_in_the_bulk_A": 1.85, "repeat_in_coincidence_cells": 1, "found_by": "A search of 2,770 trials on interatomic potentials, ranked by the learned PET-MAD, varied the grains' slide, the boundary's number of atoms and its repeat, at the crystal's composition. r²SCAN relaxed the lowest candidates, and this is the lowest of those that ended soundly, or the simplest that ties with it. Another form lies within 3% of its energy."}, "in_the_perfect_crystal": [{"form": "in place of Cu", "r²SCAN": {"site_without_the_guest": {"neighbours": "2 Cu at a mean 2.40 Å and 8 Al at a mean 2.56 Å", "Voronoi_volume_A3": 12.1}, "guest_to_neighbours_A": {"Cu": [2.37, 2.37], "Al": [2.65, 2.65, 2.65, 2.65, 2.65, 2.65, 2.65, 2.66]}, "guest_Voronoi_volume_A3": 13.2, "largest_move_of_the_host_A": 0.1, "guest_Bader_charge_e": -2.15}}], "at_the_boundary": [{"form": "off its site, 1.3 Å from the plane, with one Cu site left empty 2.3 Å away", "such_places_per_nm2": 4.34, "r²SCAN": {"site_without_the_guest": {"neighbours": "8 Al at a mean 2.57 Å and 2 Cu at a mean 2.49 Å", "Voronoi_volume_A3": 12.6}, "guest_off_that_site_A": 2.27, "guest_to_neighbours_A": {"Al": [2.33, 2.36, 2.46, 2.52, 2.64, 2.73], "Cu": [2.63]}, "guest_Voronoi_volume_A3": 15.3, "largest_move_of_the_host_A": 0.91, "guest_Bader_charge_e": -2.34, "segregation_energy_eV": -0.01}}, {"form": "off its site, 1.5 Å from the plane, with one Cu site left empty 2.4 Å away", "such_places_per_nm2": 8.67, "r²SCAN": {"site_without_the_guest": {"neighbours": "8 Al at a mean 2.57 Å and 2 Cu at a mean 2.45 Å", "Voronoi_volume_A3": 12.4}, "guest_off_that_site_A": 2.41, "guest_to_neighbours_A": {"Al": [2.35, 2.38, 2.4, 2.52, 2.66], "Cu": [2.47]}, "guest_Voronoi_volume_A3": 15.1, "largest_move_of_the_host_A": 0.87, "segregation_energy_eV": 0.05}}], "lowest_form": {"segregation_energy_eV": {"r²SCAN": -0.01, "PBEsol": 0.23, "RPBE": 0.04}, "agreement": "In PBEsol the guest prefers the bulk. In r²SCAN and RPBE the value is within 0.05 eV of zero. They span 0.24 eV, or 104% of the largest."}, "cohesion": {"method": "The cell is parted at the weakest cut that was found for the clean boundary (others may be as weak) by 13 Å of vacuum, with a dipole correction, and relaxed. The change in the work of separation is the guest's energy on the faces less that in its lowest form at the boundary (Rice and Wang's measure), so a positive one strengthens it and a negative one embrittles it. This is ideal brittle parting, with no plasticity, and it matters only as far as the guest gathers there. r²SCAN relaxed 3 of the potential's forms on the faces.", "lab_check": "Too few measurements could be compared to pass or fail our changes to cohesion in conducting compounds. r²SCAN had the right sign for 0 of 2 guests that mechanical tests find to strengthen NiAl's boundaries, or for 2 of 2 with the guest left where the cut finds it. No other compound was checked.", "with_the_guest_in_its_lowest_form_on_or_just_under_either_face": {"form": "in place of Cu, in the outermost plane of a face that ends in Al and Cu", "r²SCAN": {"site_without_the_guest": {"neighbours": "6 Al at a mean 2.52 Å and 1 Cu at a mean 2.48 Å"}, "guest_to_neighbours_A": {"Al": [2.48, 2.51, 2.56, 2.61, 2.79, 2.92], "Cu": [2.5]}, "largest_move_of_the_host_A": 0.22, "guest_Bader_charge_e": -1.93, "change_in_work_function_eV": -0.13, "segregation_energy_eV": -0.99}, "change_in_work_of_separation_eV_per_guest": {"r²SCAN": -0.98, "PBEsol": -1.02, "RPBE": -0.86}, "at_this_coverage": {"r²SCAN": {"J_m2": -0.17, "percent_of_the_clean_work": -7.7}}, "agreement": "The methods agree on the sign. In r²SCAN, PBEsol and RPBE it lowers the work of separation of the boundary. They span 0.16 eV, or 16% of the largest."}, "with_the_guest_left_where_that_cut_finds_it": "the same form"}, "structure": {"about": "The lowest form at the boundary, relaxed in r²SCAN, in Å, from the guest outwards. The boundary is normal to z.", "cell": [[9.002, -3.842, 0.0], [6.001, 7.685, 0.0], [0.0, 0.0, 26.559]], "atoms": "P 0.00 0.00 0.00; Al 1.54 -1.35 -1.10; Al -0.53 0.64 2.21; Al -0.61 0.50 -2.33; Al 1.45 2.04 -0.30; Cu -2.51 0.47 -0.62; Al -1.68 -2.02 -0.33; Al 2.35 -0.43 1.33; Al -1.68 2.82 -1.02; Cu 0.46 -3.46 -0.65; Cu 3.50 0.47 -0.62; Cu -2.62 2.01 1.38; Cu -2.57 -1.08 -2.52; Al -0.59 3.44 1.39; Cu 0.43 2.79 -2.50; Al -3.55 -0.43 1.37; Al -0.53 -2.60 -2.87; Al -1.69 -1.91 3.05; Al 1.49 2.15 3.01; Al 2.49 1.28 -2.85; Al 1.27 -1.02 3.72; Cu 3.38 2.04 1.32; Al 2.14 -3.32 1.34; Cu -2.65 0.50 3.38; Al -0.71 -4.07 1.33; Cu 0.44 4.32 -0.60; Al 1.39 -1.08 -4.04; Cu 3.47 -1.08 -2.51; Cu 0.44 1.29 -4.40; Cu 0.39 -3.29 3.29; Al -3.51 1.27 -2.87; Cu 3.44 0.50 3.30; Al 4.39 -1.91 -0.22; Al -4.61 -1.10 -1.00; Al 2.54 -3.55 -2.23; Al -1.73 2.84 3.76; Al -0.62 0.48 4.97; Al -1.67 -0.22 -4.78; Al -3.70 -3.36 1.37; Al -1.62 2.78 -4.06; Al 4.36 2.75 -1.06; Al -3.53 -3.42 -2.19; Al 5.33 0.44 1.38; Al 4.29 -1.92 2.93; Cu 0.39 4.43 3.35; Cu 0.43 -4.95 -2.53; Cu -2.58 -2.57 -4.40; Al -0.53 5.11 -2.85; Al 5.47 0.43 -2.21; Cu 0.38 2.84 5.19; Cu -2.65 -1.02 5.24; Cu -5.64 -1.75 1.35; Al -4.73 -0.99 3.73; Al 1.37 3.62 -4.72; Al -0.59 -2.53 5.55; Cu 3.42 -2.58 -4.39; Al 2.41 1.32 5.53; Al -4.62 -1.08 -4.06; Cu 3.37 -1.02 5.17; Cu 0.41 -0.23 -6.25; Al 4.31 2.83 3.70; Al 2.39 -3.34 4.85; Al 1.36 -4.07 -4.74; Al 4.37 -0.23 -4.73; Al -0.55 -2.57 -5.92; Al 1.31 -5.67 2.90; Al 2.47 1.27 -5.92; Al 4.37 2.76 -4.06; Al -3.60 1.34 5.58; Al -3.58 -3.35 4.86; Al 1.33 -1.02 6.72; Al -0.55 2.12 -6.60; Al -3.56 1.29 -5.94; Cu 0.38 -4.86 5.17; Cu 0.38 1.33 7.08; Al 2.46 -1.71 -6.59; Al 5.40 0.49 4.88; Al -1.66 2.82 6.74; Al 7.31 1.89 -0.21; Al -0.59 5.19 5.55; Al -1.69 -0.18 7.45; Cu -2.59 3.62 -6.26; Al -3.55 -1.72 -6.60; Al -0.54 5.11 -5.92; Cu 6.42 1.27 -4.40; Al -1.64 -0.21 -7.78; Cu -2.63 -2.54 7.08; Cu 3.40 3.62 -6.26; Cu 3.36 -2.51 7.06; Al -4.68 -1.02 6.75; Cu 0.40 -1.71 -8.14; Al 1.33 3.66 7.41; Cu -5.60 -0.23 -6.26; Al 4.33 2.81 6.72; Al 1.33 -4.03 7.39; Al 1.35 0.63 -8.44; Al 4.33 -0.18 7.40; Al 1.35 3.63 -7.78; Cu -2.61 2.14 -8.15; Al 5.45 2.12 -6.60; Al 1.35 -4.05 -7.78; Al 4.35 -0.21 -7.78; Cu 0.38 -0.19 8.93; Al -0.59 -2.54 8.59; Al 2.42 1.31 8.59; Cu 3.40 2.13 -8.14; Al -1.64 -3.22 -8.45; Al -3.60 1.32 8.60; Al -0.59 2.16 9.27; Cu 6.37 1.32 7.06; Al -4.65 0.63 -8.45; Al -1.64 4.47 -8.46; Al 2.42 -1.68 9.26; Al -0.51 2.13 -9.59; Cu -2.63 3.66 8.93; Cu -5.61 -1.71 -8.14; Al -0.59 5.16 8.59; Al 2.49 -1.70 -9.58; Al -3.59 -1.69 9.27; Cu 3.37 3.65 8.94; Al -3.51 -1.71 -9.58; Cu -2.65 0.61 -9.99; Al -0.55 -0.84 -10.38; Cu 0.35 -3.24 -9.99; Cu 3.35 0.61 -9.99; Cu -5.63 -0.19 8.94; Al -1.67 -0.20 10.45; Cu 0.35 4.45 -9.99; Al 5.42 2.15 9.26; Cu 0.37 -1.69 10.81; Al 2.45 3.00 -10.38; Al 1.33 3.64 10.45; Al 1.34 0.64 11.13; Al 5.49 2.13 -9.59; Al 1.33 -4.04 10.45; Al 4.34 -0.20 10.45; Cu -2.63 2.15 10.81; Al -3.55 3.00 -10.38; Cu 3.38 2.15 10.81; Al -1.66 -3.20 11.13; Al 1.46 0.65 -11.95; Al -4.66 0.64 11.12; Al -1.66 4.48 11.13; Al -1.61 1.52 -11.95; Al 1.39 -2.32 -11.95; Cu -2.57 -0.93 -11.95; Al -6.55 -0.84 -10.38; Cu 0.43 2.91 -11.95; Cu -5.63 -1.69 10.81; Al -0.53 2.15 12.25; Al -1.54 -3.19 -11.95; Cu 3.43 -0.93 -11.95; Al 2.48 -1.70 12.25; Al -4.54 0.65 -11.95; Al 4.39 1.52 -11.95; Al -1.54 4.50 -11.95; Al -3.52 -1.70 12.26; Cu 0.43 -4.78 -11.95; Cu -2.65 0.61 12.66; Al -4.61 -2.32 -11.95; Cu 0.35 -3.24 12.66; Al -0.55 -0.84 13.05; Cu 3.35 0.61 12.66; Cu 0.35 4.45 12.66; Al 5.48 2.14 12.25; Al 2.45 3.00 13.05; Al -3.55 3.00 13.05; Al -6.55 -0.84 13.05"}, "run_times": ["relaxations with the learned potential PET-MAD, which propose the guest's sites, 3 runs (96 to 168 atoms): 34 to 424 s each on 16 vCPUs (AMD EPYC, Intel Xeon).", "r²SCAN relaxation, 18 runs (96 to 168 atoms): 80 to 740 s each on 8 vCPUs (AMD EPYC, Intel Xeon).", "r²SCAN single point, with a search for lower electronic states, in the DFT code, 2 runs (96 atoms): 375 to 403 s each on 8 vCPUs (AMD EPYC).", "PBEsol stresses of the perfect crystal, for its lattice, in the DFT code (6 atoms): 51 s on 16 vCPUs (AMD EPYC).", "PBEsol single point, with a search for lower electronic states, in the DFT code, 2 runs (96 atoms): 158 to 162 s each on 8 vCPUs (AMD EPYC).", "RPBE stresses of the perfect crystal, for its lattice, in the DFT code (6 atoms): 49 s on 16 vCPUs (AMD EPYC).", "RPBE single point, with a search for lower electronic states, in the DFT code, 2 runs (96 atoms): 138 to 191 s each on 8 vCPUs (AMD EPYC).", "r²SCAN single point, with a search for lower electronic states, in the DFT code, 4 runs (168 atoms): 26 to 41 s each on one H200.", "r²SCAN single point, with a search for lower electronic states, in the DFT code (168 atoms): 38 s on one H100.", "PBEsol single point, with a search for lower electronic states, in the DFT code (168 atoms): 18 s on one H100.", "PBEsol single point, with a search for lower electronic states, in the DFT code, 3 runs (168 atoms): 16 to 23 s each on one H200.", "RPBE single point, with a search for lower electronic states, in the DFT code (168 atoms): 21 s on one H100.", "RPBE single point, with a search for lower electronic states, in the DFT code, 3 runs (168 atoms): 18 to 35 s each on one H200."]}